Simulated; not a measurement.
{"formula": "BaMn2As2", "space_group": "I4/mmm", "property": "the elastic constants, and the bulk, shear and Young's moduli, in a hybrid", "method": {"name": "small strains in a hybrid, starting from the crystal as relaxed in PBE0", "program": "dft", "run_in": "PBE0", "as_run": ["The DFT code strained the relaxed crystal in PBE0. Its stresses aren't corrected for its coarse k-mesh, since we make no such correction for a magnetic insulator."], "in_general": "The crystal is strained slightly along each independent direction, in the hybrid that relaxed it and its own magnetic order. Each cell's atoms are relaxed on a coarse k-mesh, and r²SCAN's change of stress on a fine one corrects for that, except in a magnetic or correlated insulator, or where a strain nearly closes r²SCAN's gap. The moduli are Hill's means at 0 K. The DFT code relaxes the crystal and each strained cell's atoms, and gives the stresses. Our own scripts combine them and fit the constants."}, "notes": ["The DFT code strained the relaxed crystal in PBE0. Its stresses aren't corrected for its coarse k-mesh, since we make no such correction for a magnetic insulator."], "values": {"bulk_modulus_in_GPa": 48, "shear_modulus_in_GPa": 27, "Young's_modulus_in_GPa": 69}, "structure": {"cell": {"a": 4.221, "c": 13.557}, "sites": [["Ba", "2a", 0, 0, 0], ["Mn", "4d", 0, 0.5, 0.25], ["As", "4e", 0, 0, 0.3618]], "relaxed_in": "PBE0", "starting_structure": "a calculated one from the Materials Project"}, "notes_on_the_results": {"notes": ["Elastic constants in GPa (atoms relaxed under strains of about 1%, x along a and y in the plane of a and b): C₁₁ = 110, C₁₂ = 12.3, C₁₃ = 27.4, C₃₃ = 77.8, C₄₄ = 18.8, C₆₆ = 31.4.", "A polycrystal, by Hill's mean: bulk modulus 47.7 GPa, shear modulus 27.4 GPa, Young's modulus 69.1 GPa, Poisson's ratio 0.26."]}, "run_times": {"this_calculation": ["PBE0 relaxation in a fixed cell for the elastic constants, 5 runs (5 atoms, 75 k-points, spin-polarised): from 24 s (2 steps) to 40 s (4 steps) on 16 vCPUs (AMD EPYC), summing to 2.7 min."]}}